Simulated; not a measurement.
{"formula": "ZrPtPb", "space_group": "F-43m", "property": "band gap under pressure", "method": {"name": "r²SCAN, from cells of slightly less and more volume with the shape and atoms relaxed, at 0 K", "program": "dft", "known_error": "In our tests of r²SCAN on nine mostly stiff crystals without moments, the gap's dE/d ln V was on average 1.0 eV from the measured one and its dE/dP 7 meV per GPa, though a soft crystal's error per GPa can be many times that."}, "notes": ["The slopes leave out spin–orbit coupling, which can change them.", "The remaining notes are on the crystal's structure and ground state.", "In an intermetallic compound, boride, carbide or silicide of a transition metal, the gap in r²SCAN can be too wide as well as too narrow.", "With spin–orbit coupling a gap in r²SCAN is usually too narrow, so it needn't be nearer the real one than the gap without."], "caution": "Some of these results are doubtful; see the notes after them.", "values": {"gap_slope_with_pressure_meV_per_GPa": 7.7, "gap_slope_with_log_volume_eV": -1.03, "least_direct_gap_slope_with_log_volume_eV": null, "hydrostatic_bulk_modulus_GPa": 134}, "structure": {"cell": {"a": 6.464}, "sites": [["Zr", "4a", 0, 0, 0], ["Pt", "4c", 0.25, 0.25, 0.25], ["Pb", "4b", 0.5, 0.5, 0.5]], "relaxed_in": "r²SCAN", "starting_structure": "a calculated one from the Alexandria database"}, "ground_state": {"method": "r²SCAN", "program": "dft", "energy_above_hull_meV_per_atom": 0, "band_gap_eV": 0.95, "band_gap_with_spin_orbit_eV": 0.81, "magnetic_order": "none"}, "notes_on_the_results": {"notes": ["With 2% less and more volume (steps of 0.02 in ln V), and the shape and atoms relaxed, the pressure changes by +2.81 and −2.55 GPa, which is a bulk modulus of 134 GPa.", "The r²SCAN gap changes by +20 meV when squeezed and by −21 meV when stretched, so dE/d ln V is −1.03 eV and dE/dP is 7.7 meV per GPa.", "The least direct gap changes by +130 meV when squeezed and by −169 meV when stretched. Those make no single slope. The squeezed side alone gives a dE/d ln V of −6.49 eV and the stretched side −8.46, and neither counts as a result."]}, "run_times": {"this_property": ["r²SCAN relaxation in a fixed cell, 3 runs (3 atoms, 8×8×8 k-mesh, 1 step): 5 to 9 s each on 4 vCPUs (Intel Xeon), summing to 20 s.", "r²SCAN single point with band energies, 3 runs (3 atoms, 7×7×7 k-mesh, bands at 32 k-points): 6 to 7 s each on 4 vCPUs (Intel Xeon), summing to 20 s.", "Together these used 2.7 vCPU-minutes."]}}